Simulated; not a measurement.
{"formula": "Ba6PtAu2", "space_group": "P2_1/c", "property": "Mössbauer parameters", "of": {"nucleus": "197Au"}, "method": {"name": "r²SCAN", "program": "dft", "known_error": "Those of linear gold(I) were 11 to 38% too small, and those of square-planar gold(III) up to 1.9 mm/s off, most of all where the measured one is near zero."}, "notes": ["Spin–orbit coupling is left out, which can move the gradients at and beside Pt and Au. In our tests it moved some heavy elements' by next to nothing, and Bi's in Bi₂Se₃ by over half.", "The line was fitted to shifts from −1.47 to +2.45 mm/s, so one outside that range may be further off."], "values": {"sites": {"Au": {"isomer_shift_mm_per_s": null, "quadrupole_splitting_mm_per_s": -1.22, "Vzz_1e21_V_per_m2": -11.5, "asymmetry": 0.03, "Vzz_axis": "at 77° to its shortest bond (to Ba)"}}}, "structure": {"cell": {"a": 7.922, "b": 8.458, "c": 13.659, "beta": 119.27}, "sites": [["Ba", "4e", 0.0682, 0.0648, 0.2369], ["Ba", "4e", 0.2603, 0.6908, 0.0885], ["Ba", "4e", 0.376, 0.1805, 0.062], ["Pt", "2a", 0, 0, 0], ["Au", "4e", 0.3294, 0.1075, 0.7806]], "relaxed_in": "r²SCAN", "starting_structure": "a calculated one from the Open Quantum Materials Database"}, "ground_state": {"method": "r²SCAN", "program": "dft", "energy_above_hull_meV_per_atom": 8, "magnetic_order": "none"}, "notes_on_the_results": {"notes": ["The parameters are for atoms at rest. Velocities are for the γ ray of 77.3 keV. The splitting has the sign of eQVzz, for the ground level's tabulated quadrupole moment Q of +547 mb (Stone, IAEA, INDC(NDS)-0833, 2021).", "At Au the isomer shift comes out as +7.59 mm/s.", "By Löwdin's projections in the DFT code, Au's d orbitals hold 9.72 electrons, and dxy + dx²−y² − (dxz + dyz)/2 − dz² is −0.02, with z along the axis of Vzz. These counts move charge from anions to cations, so they compare only between sites with like neighbours, and to about 0.03 electron. A positive imbalance makes Vzz more positive, but uneven p orbitals, which aren't counted, often outweigh it.", "The isomer shift is against a source in Pt, from the density at the nucleus by a straight line that is fitted to the measured shifts of 12 sites. It misses those by nearly a fifth of their range, so the shift isn't given as a value."]}, "run_times": {"this_property": ["r²SCAN single point with electric field gradients (18 atoms, 252 k-points): 2.1 min on 16 vCPUs (Intel Xeon).", "r²SCAN single point with electric field gradients on a coarser k-mesh as a check (18 atoms, 120 k-points): 4.0 min on 4 vCPUs (Intel Xeon).", "r²SCAN single point (18 atoms, 120 k-points): 63 s on 16 vCPUs (AMD EPYC).", "Together these used 67 vCPU-minutes."]}}